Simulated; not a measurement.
{"formula": "ZrP2S6", "space_group": "P4_2/m", "property": "Raman spectrum", "method": {"name": "harmonic modes at Γ, from force constants, Born charges and Raman tensors by perturbation theory in r²SCAN, with Placzek's formula for a powder's areas at 532 nm and 300 K, off resonance", "program": "The DFT code, with our own scripts for the modes, their symmetries and their areas", "known_error": "In our tests on 40 insulators, half of 110 measured Raman lines were met within 1.4%, and nine in ten within 7%; the line of largest area was the one that is measured strongest in 8 of 10 crystals (whose spectra we took from memory), and no efficiency was set against a measured one."}, "notes": ["Strongest means of largest area. Widths aren't calculated, and a narrow line may stand taller.", "Only a few kinds of bond are examined in naming a mode's motion, so it may also stretch others.", "The remaining notes are on the crystal's structure and ground state.", "The gap in r²SCAN is typically 20 to 30% too narrow, by our tests."], "caution": "Some of these results are doubtful; see the notes after them.", "structure": {"cell": {"a": 6.8, "c": 9.548}, "sites": [["Zr", "2e", 0, 0, 0.25], ["P", "4j", 0.0554, 0.3431, 0], ["S", "4j", 0.1807, 0.8405, 0], ["S", "8k", 0.207, 0.3066, 0.1791]], "relaxed_in": "r²SCAN", "starting_structure": "a calculated one from the Materials Project"}, "values": {"lines_allowed_by_symmetry": 21, "strongest_line_cm-1": 387, "strongest_line_percent_of_area": 31, "strongest_line_efficiency_1e-9_per_cm_per_sr": 1600, "total_efficiency_1e-9_per_cm_per_sr": 5100, "lines": [{"frequency_cm-1": 58, "symmetry": "Eg", "area_percent_of_strongest": 11, "kinetic_energy_and_motion": "S 80%, Zr 17%; turns P₂S₆ groups"}, {"frequency_cm-1": 107, "symmetry": "Eg", "area_percent_of_strongest": "<1", "kinetic_energy_and_motion": "Zr 51%, S 49%"}, {"frequency_cm-1": 135, "symmetry": "Bg", "area_percent_of_strongest": 11, "kinetic_energy_and_motion": "S 53%, Zr 32%, P 15%"}, {"frequency_cm-1": 142, "symmetry": "Ag", "area_percent_of_strongest": 12, "kinetic_energy_and_motion": "S 92%; bends P₂S₆ groups"}, {"frequency_cm-1": 156, "symmetry": "Eg", "area_percent_of_strongest": "<1", "kinetic_energy_and_motion": "S 82%; turns P₂S₆ groups"}, {"frequency_cm-1": 174, "symmetry": "Bg", "area_percent_of_strongest": 11, "kinetic_energy_and_motion": "S 74%, Zr 24%; bends P₂S₆ groups"}, {"frequency_cm-1": 178, "symmetry": "Ag", "area_percent_of_strongest": 10, "kinetic_energy_and_motion": "S 76%, P 24%; turns P₂S₆ groups"}, {"frequency_cm-1": 189, "symmetry": "Bg", "area_percent_of_strongest": "<1", "kinetic_energy_and_motion": "S 50%, Zr 35%, P 15%"}, {"frequency_cm-1": 237, "symmetry": "Bg", "area_percent_of_strongest": 9, "kinetic_energy_and_motion": "S 91%; bends P₂S₆ groups"}, {"frequency_cm-1": 239, "symmetry": "Ag", "area_percent_of_strongest": 9, "kinetic_energy_and_motion": "S 94%; bends P₂S₆ groups"}, {"frequency_cm-1": 256, "symmetry": "Eg", "area_percent_of_strongest": 65, "kinetic_energy_and_motion": "S 79%; bends P₂S₆ groups"}, {"frequency_cm-1": 269, "symmetry": "Eg", "area_percent_of_strongest": 29, "kinetic_energy_and_motion": "S 73%, Zr 15%; bends P₂S₆ groups"}, {"frequency_cm-1": 295, "symmetry": "Bg", "area_percent_of_strongest": 3, "kinetic_energy_and_motion": "S 89%; bends P₂S₆ groups"}, {"frequency_cm-1": 301, "symmetry": "Ag", "area_percent_of_strongest": 8, "kinetic_energy_and_motion": "S 93%; bends P₂S₆ groups"}, {"frequency_cm-1": 383, "symmetry": "Bg", "area_percent_of_strongest": 4, "kinetic_energy_and_motion": "S 74%, P 26%; stretches P–P"}, {"frequency_cm-1": 387, "symmetry": "Ag", "area_percent_of_strongest": 100, "kinetic_energy_and_motion": "S 75%, P 25%; stretches P–P"}, {"frequency_cm-1": 547, "symmetry": "Bg", "area_percent_of_strongest": 9, "kinetic_energy_and_motion": "P 68%, S 32%; stretches P–S symmetrically"}, {"frequency_cm-1": 551, "symmetry": "Ag", "area_percent_of_strongest": 21, "kinetic_energy_and_motion": "P 68%, S 32%; stretches P–S symmetrically"}, {"frequency_cm-1": 587, "symmetry": "Ag", "area_percent_of_strongest": 3, "kinetic_energy_and_motion": "P 61%, S 39%; stretches P–S antisymmetrically"}, {"frequency_cm-1": 596, "symmetry": "Bg", "area_percent_of_strongest": "<1", "kinetic_energy_and_motion": "P 62%, S 38%; stretches P–S antisymmetrically"}, {"frequency_cm-1": 605, "symmetry": "Eg", "area_percent_of_strongest": 8, "kinetic_energy_and_motion": "P 62%, S 37%; stretches P–S antisymmetrically"}], "optical_modes_by_where_symmetry_allows_them": {"Raman": "7Ag + 8Bg + 6Eg", "infrared": "5Au + 7Eu", "neither Raman nor infrared": "5Bu"}, "mean_electronic_permittivity": 5.64}, "ground_state": {"method": "r²SCAN", "program": "dft", "energy_above_hull_meV_per_atom": 0, "magnetic_order": "none"}, "notes_on_the_results": {"notes": ["The line at 256 cm⁻¹ is 65% as strong as the strongest, so the calculation's error could make them change places.", "In the vibration at 387 cm⁻¹, with the largest move of an atom taken as 0.1 Å, the first-order changes of length include +0.05 to +0.07 Å for P–S (2.01 to 2.03 Å long, and changing most at 2.03), +0.18 Å for P–P (2.26 Å long) and +0.02 to +0.03 Å for Zr–S (2.61 to 2.90 Å long).", "For the three strongest lines, the sites with at least 15% of the kinetic energy are: S2 (42%), S1 (32%) and P (25%) in the Ag line at 387 cm⁻¹; S2 (60%) and S1 (19%) in the Eg line at 256 cm⁻¹; S2 (59%) and Zr (15%) in the Eg line at 269 cm⁻¹. An element's sites are numbered in the structure's order.", "With a least direct gap of only 2.23 eV in r²SCAN, the Raman strengths are rough, and in our test a gap of 1.2 eV gave ZnO the wrong strongest line. They grow fast as a gap narrows, so any error in the gap shows in them, and a laser of 2.33 eV that is near the real gap, or above it, gives other strengths, by resonance.", "A separate calculation of its harmonic spectrum, by frozen waves, found no imaginary mode at its own wavevectors."]}, "run_times": {"this_property": ["r²SCAN DFPT Γ-point phonons, permittivity and Born charges with their ground state (18 atoms, 36 k-points, further k-points of its own for the field's response): 63 s on 16 vCPUs (AMD EPYC).", "r²SCAN DFPT Raman tensors and χ⁽²⁾ with their ground state (18 atoms, 48 k-points, 100-point k-mesh for the density and further k-points of its own for the field's response): 2.4 min on 16 vCPUs (AMD EPYC).", "Together these used 55 vCPU-minutes."]}}